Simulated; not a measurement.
{"formula": "ScNi2SiH", "space_group": "Cmcm", "property": "relaxed structure and formation energy", "method": {"name": "r²SCAN", "program": "dft", "known_error": "On compounds other than oxides and halides in our tests, it missed measured formation enthalpies by 0.06 eV per atom and volumes by 1.6% on average. Its competing phases and elements may have used any of our builds. Put on one zero, their energies agreed within 0.13 meV per atom in nine of ten, but about one magnetic run in fifty ended in another state."}, "notes": ["A learned potential took the relaxation's first steps, and DFT finished it. No distortion of lower symmetry was looked for, except any that an order of spins or orbitals brings, so the crystal may be unstable against one.", "The hull is built from a list of measured and predicted phases of these elements, in the same method. Most of those were relaxed by a learned potential and then loosely by DFT, which in a few left the potential's cell as it was.", "In our tests the cohesive energies of 22 transition metals missed by 0.4 eV per atom on average, and a compound carries its elements' errors in proportion.", "The states at the Fermi level are averaged over about 0.1 eV.", "The formation energy leaves out zero-point energy, which matters with so much hydrogen.", "Our list of phases has no other structure of this formula, so none was compared."], "values": {"formation_energy_eV_per_atom": -0.716, "energy_above_hull_meV_per_atom": 2, "cohesive_energy_eV_per_atom": 4.78, "band_gap_eV": 0.0, "states_at_fermi_level_per_eV_per_atom": 0.33, "unenhanced_sommerfeld_coefficient_mJ_per_K2_per_mol_of_atoms": 0.77, "density_g_per_cm3": 5.57, "volume_Å3_per_atom": 11.42, "magnetic_order": "none", "dimensions_of_bonding": 3, "is_polar": false, "nearest_neighbours_Å": {"Ni–H": 1.61, "Ni–Si": 2.28, "Sc–H": 2.5}, "neighbours": {"Sc": "4 H at 2.50 Å, 3 Si (1 at 2.74 and 2 at 2.76 Å), 10 Ni (4 at 2.87, 2 at 2.97 and 4 at 3.08 Å) and 2 Sc at 3.47 Å", "Ni": "1 H at 1.61 Å, 3 Si (2 at 2.28 and 1 at 2.29 Å), 3 Ni (1 at 2.53 and 2 at 2.58 Å) and 5 Sc (2 at 2.87, 1 at 2.97 and 2 at 3.08 Å)", "Si": "6 Ni (4 at 2.28 and 2 at 2.29 Å) and 3 Sc (1 at 2.74 and 2 at 2.76 Å)", "H": "2 Ni at 1.61 Å (180° apart) and 4 Sc at 2.50 Å [HNi₂Sc₄ octahedron, uneven bonds, angles 86 to 94°]"}, "shortest_distances_of_other_pairs_Å": {"Si–Si": 3.61}, "lowest_mixture_of_other_formulas": [{"formula": "Sc6Ni16Si7", "space_group": "Fm-3m", "share_of_atoms": 0.322, "formation_energy_eV_per_atom": -0.767, "structure_is_from": "the Materials Project"}, {"formula": "ScH2", "space_group": "Fm-3m", "share_of_atoms": 0.3, "formation_energy_eV_per_atom": -0.749, "structure_is_from": "the Materials Project"}, {"formula": "Sc6Ni18Si11", "space_group": "Immm", "share_of_atoms": 0.194, "formation_energy_eV_per_atom": -0.768, "structure_is_from": "the Materials Project"}, {"formula": "Ni2Si", "space_group": "Pnma", "share_of_atoms": 0.183, "formation_energy_eV_per_atom": -0.529, "structure_is_from": "the Materials Project"}], "energy_above_that_mixture_meV_per_atom": 2}, "structure": {"cell": {"a": 3.607, "b": 9.673, "c": 6.548}, "sites": [["Sc", "4c", 0, 0.4399, 0.25], ["Ni", "8f", 0, 0.1624, 0.0565], ["Si", "4c", 0, 0.7232, 0.25], ["H", "4a", 0, 0, 0]], "relaxed_in": "r²SCAN", "before_relaxation": {"source": "a calculated one from the Alexandria database", "space_group": "Cmcm", "cell": {"a": 3.597, "b": 9.791, "c": 6.634}, "sites": [["Sc", "4c", 0, 0.4433, 0.25], ["Ni", "8f", 0, 0.1615, 0.0566], ["Si", "4c", 0, 0.726, 0.25], ["H", "4a", 0, 0, 0]]}}, "notes_on_the_results": {"notes": ["Through its 4 H, Sc shares edges with 4 Sc, and corners with 4 Sc (Sc–H–Sc 180°). That count leaves out Ni and Si.", "The formation energy is relative to hcp Sc (ferromagnetic in r²SCAN, unlike the real metal; the moments lower that metal by about 40 meV per Sc atom), ferromagnetic fcc Ni, diamond Si and H₂ molecules.", "No lower state came from starting with parallel spins."]}, "run_times": {"relaxation_and_ground_state": ["The learned potential PET-OMat, first guess at the structure, which DFT may not use (10 atoms): 7 s on 4 vCPUs (Intel Xeon).", "r²SCAN single point, 5 runs (10 atoms): from 9 s (300 k-points, light settings) to 26 s (750 k-points) on 4 vCPUs (Intel Xeon), summing to 92 s.", "r²SCAN relaxation (10 atoms, 384 k-points, 7 steps): 14 s on 16 vCPUs (Intel Xeon).", "r²SCAN single point with band energies (10 atoms, 384 k-points, bands at 330 k-points): 12 s on 16 vCPUs (Intel Xeon).", "Together these used 14 vCPU-minutes."]}}